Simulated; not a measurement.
{"material": "amorphous SiO₂/largely crystalline HfO₂ with an oxide layer of Ba, at 3.6×10¹⁴ cations/cm²", "family": "thinner and thicker dipole layers between amorphous silica and largely crystalline hafnia", "design": {"dopant": "Ba", "codopant": null, "share": 50, "cations": 4}, "added_cations_1e14_per_cm2": {"Ba": 3.63}, "method": "Learned potentials made this structure. NEP89 quenched the two films, and PET-MAD relaxed them, and then, with every mass set to 25 u, melted the middle of the stack at 5000 K, held it at 3200 K for 4.5 ps, cooled it to 1400 K in 9 ps and then to 100 K, and relaxed it. r²SCAN at 500 eV (PAW, Γ point, dipole correction) then relaxed it for up to 12 steps, towards 0.12 eV/Å. Atoms tagged 0 stayed where the potentials put them, and those tagged 2 moved as one body. The undoped stacks' and crystalline oxides' values were calculated beforehand in the DFT code, with the same PAW files. A threshold shift is the vacuum step of a blank, which is the same stack with a layer of HfO₂, less this stack's. The blank's layer has as many cations as this one. What HSE06 adds to the blank is taken from a blank with eight. No cell was tested for whether bonds still join the silica to the hafnia.", "check_against_measurements": "At this dose the method failed its check. With La, Al and Y, mean shifts from the blank were 0.165 V off, where predicting no shift gives 0.166, though the three came out in the measured order. From the stack with no layer, which wasn't the check's zero, they were 0.05 V off. The measured values were interpolated or scaled from other doses, and the other elements and quantities are unchecked at this one. No measured shift was compared for Ba.", "limits": "There is no silicon channel, gate metal or fixed charge, and the layer was put at the interface by hand. The potentials have no explicit long-range electrostatics. PET-MAD's energies favour large dipoles more than r²SCAN's do, so it probably exaggerates differences between layers. The slab's free faces can set its gap. The melt's height is fixed by an assumed volume for each oxide, which the added thickness mostly repeats.", "note": "This is one small glass. Its step scatters from glass to glass by 0.6 to 1.2 V, depending on the layer, so only the mean of many is a prediction. A state's shares are as the DFT code divides it among the atoms, and another division would give other shares.", "zero_of_the_shifts": "The blank only adds HfO₂ to HfO₂, which should shift nothing, yet its vacuum step lies 0.21 ± 0.05 V from that of the stack with no layer, for an unknown cause. So the zero of these shifts is unsure by about that much, and those from the blank were mostly more negative than the measured ones.", "threshold_shift_of_all_cells_V": {"mean": -0.871, "standard_error": 0.087, "cells": 127, "mean_from_the_stack_with_no_layer": -0.658}, "r2SCAN": {"vacuum_step_hafnia_less_silica_eV": -1.329, "slab_gap_eV": 3.625, "highest_filled_state_shares": {"Si": 0.03, "O": 0.92, "Hf": 0.0, "Ba": 0.04}, "lowest_empty_state_shares": {"Si": 0.01, "O": 0.43, "Hf": 0.54, "Ba": 0.02}, "threshold_shift_V": 0.663, "largest_force_left_eV_per_angstrom": 2.486, "dopants": {"Ba": {"effective_coordination_number": 5.22, "oxygen_bond_angstrom": 2.673, "share_of_its_oxygens_on_Si": 0.68, "share_of_its_oxygens_on_Hf": 0.45}}, "Si_O_Si_bridges": 44, "oxygens_on_one_Si": 9, "O_O_bonds": 0}, "structure_from_the_learned_potentials": {"cell_angstrom": [10.5, 10.5, 28.0], "elements": "Si O Si O O O O O O Si O O Si O O O Si O O O Si O O O Si O O O O O Si O Si Si Si Si Si Si O O O O O Si Si O O O Si O O Si O Si Si O O Si O Si O O O O Si O O O O O Si O O O O Hf O O O O Hf O O Hf O Hf Hf O O O O O Hf O Hf O Hf O Hf Hf Hf O Hf O Hf O Hf O Hf O O Hf O O Hf O Hf O O O O O O Hf Hf Hf Hf O O O O Hf O O O O O O O O O Hf O O O Ba Ba O Ba O O Ba", "tags": "11010110011110111000000011111010111100011100100100101001100110111001000112222112122212121111211211121212221122211211221112111221122222221111221211111111", "positions_angstrom": [[0.697, 1.755, 14.005], [9.605, 1.421, 13.746], [9.562, 9.841, 6.445], [0.245, 8.44, 11.759], [8.583, 8.67, 5.837], [1.235, 2.5, 12.604], [3.07, 1.149, 11.496], [3.155, 3.699, 8.001], [9.185, 4.072, 5.741], [2.308, 6.395, 10.698], [1.962, 9.814, 10.01], [0.372, 0.551, 11.191], [8.579, 7.915, 9.242], [2.905, 9.26, 7.733], [4.309, 8.406, 9.916], [6.157, 3.241, 10.236], [2.857, 8.728, 9.231], [1.441, 1.63, 7.436], [7.373, 2.01, 5.92], [2.531, 6.176, 7.45], [7.741, 3.559, 6.372], [5.068, 5.57, 7.73], [2.299, 7.861, 5.51], [6.284, 1.317, 8.192], [4.312, 0.536, 12.342], [1.511, 2.652, 9.819], [9.711, 9.25, 9.512], [5.223, 3.464, 12.906], [7.137, 1.593, 14.684], [8.574, 0.166, 7.462], [7.524, 7.554, 12.054], [7.752, 3.458, 8.027], [4.58, 7.992, 11.498], [7.142, 2.432, 9.118], [6.183, 2.78, 11.782], [8.317, 2.428, 13.938], [7.122, 0.737, 6.935], [2.515, 6.272, 5.833], [0.587, 4.054, 7.456], [4.481, 9.416, 12.292], [5.703, 1.177, 11.77], [3.284, 5.378, 9.894], [2.121, 0.061, 5.532], [1.067, 1.28, 5.867], [10.419, 6.908, 12.331], [4.037, 5.784, 5.356], [10.129, 0.573, 5.533], [1.884, 7.463, 9.576], [3.575, 5.255, 8.285], [0.416, 9.106, 6.957], [7.693, 2.783, 12.462], [7.108, 8.424, 6.536], [0.411, 6.76, 13.853], [5.492, 5.781, 6.17], [1.964, 9.177, 6.407], [7.677, 8.275, 10.603], [7.65, 8.567, 13.277], [1.657, 3.068, 8.172], [7.347, 8.009, 8.096], [1.56, 1.709, 11.154], [9.389, 6.599, 9.228], [6.373, 9.893, 6.377], [3.284, 7.036, 11.879], [0.998, 5.875, 11.509], [0.446, 9.511, 10.523], [0.985, 2.749, 5.158], [1.237, 5.369, 5.285], [8.274, 1.749, 9.944], [6.233, 7.219, 5.904], [6.572, 4.59, 5.844], [0.334, 4.105, 5.855], [8.822, 6.526, 12.17], [3.93, 7.038, 19.185], [2.267, 8.277, 21.021], [0.504, 3.344, 22.836], [4.016, 7.163, 21.308], [5.762, 5.757, 20.822], [0.501, 1.652, 19.131], [6.179, 4.239, 15.692], [7.52, 0.537, 22.773], [5.747, 0.546, 18.675], [4.012, 3.348, 22.835], [0.51, 0.534, 22.779], [4.01, 1.912, 21.31], [1.547, 0.44, 14.433], [0.516, 7.16, 21.315], [0.361, 2.602, 17.202], [7.508, 3.346, 22.832], [0.822, 2.85, 15.197], [7.3, 4.706, 18.19], [8.778, 6.49, 16.733], [4.272, 0.951, 13.928], [9.258, 4.496, 22.41], [9.54, 1.127, 16.95], [5.842, 6.004, 18.658], [2.254, 0.5, 20.825], [9.026, 0.31, 18.67], [0.496, 6.547, 19.018], [5.374, 2.702, 14.789], [2.258, 4.495, 22.41], [1.903, 0.035, 18.73], [5.76, 3.028, 21.015], [9.109, 5.841, 18.693], [4.008, 5.787, 22.776], [0.506, 1.91, 21.308], [4.022, 8.595, 22.836], [8.013, 4.701, 16.25], [4.358, 9.239, 15.628], [5.761, 4.497, 22.404], [7.516, 8.596, 22.834], [5.766, 8.28, 21.013], [3.881, 8.19, 17.302], [9.637, 4.137, 17.538], [9.259, 5.756, 20.829], [2.362, 5.716, 18.648], [3.576, 3.144, 15.536], [9.269, 9.748, 22.405], [9.27, 8.278, 21.021], [4.078, 9.756, 18.634], [0.188, 9.567, 18.685], [7.458, 1.642, 19.216], [0.521, 8.593, 22.842], [7.319, 9.89, 18.046], [3.704, 2.955, 17.569], [3.189, 0.353, 15.649], [7.511, 1.912, 21.304], [5.769, 9.745, 22.405], [7.577, 7.027, 19.254], [5.634, 7.224, 17.118], [5.763, 0.503, 20.822], [7.507, 5.789, 22.782], [7.516, 7.163, 21.309], [4.013, 0.537, 22.778], [2.257, 3.024, 21.024], [9.264, 0.503, 20.818], [2.252, 5.752, 20.826], [2.486, 6.731, 16.931], [4.134, 1.856, 19.207], [1.889, 3.913, 17.902], [8.797, 3.75, 14.703], [0.51, 5.785, 22.786], [2.267, 9.746, 22.41], [4.3, 4.668, 18.357], [9.258, 3.03, 21.016], [2.204, 9.481, 16.909], [2.226, 4.869, 13.944], [0.274, 8.084, 16.053], [5.899, 7.137, 11.924], [6.874, 9.34, 15.487], [5.024, 1.366, 16.758], [2.235, 1.429, 17.216], [8.254, 0.144, 11.612]]}, "structure_after_r2SCAN": {"cell_angstrom": [10.5, 10.5, 28.0], "elements": "Si O Si O O O O O O Si O O Si O O O Si O O O Si O O O Si O O O O O Si O Si Si Si Si Si Si O O O O O Si Si O O O Si O O Si O Si Si O O Si O Si O O O O Si O O O O O Si O O O O Hf O O O O Hf O O Hf O Hf Hf O O O O O Hf O Hf O Hf O Hf Hf Hf O Hf O Hf O Hf O Hf O O Hf O O Hf O Hf O O O O O O Hf Hf Hf Hf O O O O Hf O O O O O O O O O Hf O O O Ba Ba O Ba O O Ba", "tags": "11010110011110111000000011111010111100011100100100101001100110111001000112222112122212121111211211121212221122211211221112111221122222221111221211111111", "positions_angstrom": [[-0.083, 2.281, 13.73], [8.832, 1.893, 13.535], [9.562, 9.841, 6.445], [-0.105, 8.611, 11.643], [8.583, 8.67, 5.837], [0.602, 2.856, 12.346], [2.536, 1.262, 11.418], [3.155, 3.699, 8.001], [9.185, 4.072, 5.741], [2.105, 6.44, 10.582], [1.555, 9.914, 9.824], [-0.041, 0.727, 11.064], [8.303, 8.113, 9.454], [2.905, 9.26, 7.733], [4.014, 8.688, 10.05], [5.745, 3.3, 9.977], [2.605, 8.856, 9.232], [1.441, 1.63, 7.436], [7.373, 2.01, 5.92], [2.531, 6.176, 7.45], [7.741, 3.559, 6.372], [5.068, 5.57, 7.73], [2.299, 7.861, 5.51], [6.284, 1.317, 8.192], [3.777, 0.754, 12.287], [1.277, 2.813, 9.746], [9.311, 9.42, 9.481], [4.427, 3.664, 12.527], [6.285, 1.99, 14.49], [8.574, 0.166, 7.462], [7.134, 7.761, 12.16], [7.752, 3.458, 8.027], [4.166, 8.228, 11.614], [6.971, 2.534, 9.106], [5.541, 2.99, 11.558], [7.508, 2.828, 13.824], [7.122, 0.737, 6.935], [2.515, 6.272, 5.833], [0.587, 4.054, 7.456], [3.983, 9.632, 12.43], [5.17, 1.343, 11.652], [3.224, 5.475, 9.874], [2.121, 0.061, 5.532], [1.067, 1.28, 5.867], [9.873, 6.925, 11.72], [4.037, 5.784, 5.356], [10.129, 0.573, 5.533], [1.734, 7.517, 9.458], [3.575, 5.255, 8.285], [0.416, 9.106, 6.957], [6.968, 3.201, 12.329], [7.108, 8.424, 6.536], [-0.224, 6.859, 13.348], [5.492, 5.781, 6.17], [1.964, 9.177, 6.407], [7.226, 8.465, 10.657], [7.523, 8.793, 13.361], [1.657, 3.068, 8.172], [7.347, 8.009, 8.096], [1.093, 1.923, 11.08], [9.216, 6.927, 9.889], [6.373, 9.893, 6.377], [2.927, 7.17, 11.847], [0.749, 5.891, 11.248], [0.081, 9.697, 10.449], [0.985, 2.749, 5.158], [1.237, 5.369, 5.285], [8.054, 2.012, 10.082], [6.233, 7.219, 5.904], [6.572, 4.59, 5.844], [0.334, 4.105, 5.855], [8.209, 6.548, 12.125], [2.725, 7.612, 18.805], [1.067, 8.9, 20.634], [-0.696, 3.967, 22.45], [2.816, 7.786, 20.921], [4.562, 6.38, 20.436], [-0.69, 2.298, 18.735], [5.196, 4.824, 15.151], [6.32, 1.16, 22.386], [4.623, 1.081, 18.314], [2.812, 3.971, 22.448], [-0.69, 1.158, 22.392], [2.81, 2.536, 20.923], [0.686, 0.908, 14.122], [-0.684, 7.784, 20.928], [-0.789, 3.267, 16.8], [6.308, 3.969, 22.446], [-0.024, 3.404, 14.875], [6.178, 5.371, 17.73], [7.669, 7.191, 16.268], [3.581, 1.294, 13.795], [8.058, 5.119, 22.023], [8.417, 1.787, 16.558], [4.669, 6.569, 18.278], [1.054, 1.123, 20.438], [7.883, 0.958, 18.264], [-0.644, 7.206, 18.699], [4.532, 3.094, 14.5], [1.058, 5.118, 22.023], [0.703, 0.62, 18.352], [4.56, 3.651, 20.628], [7.986, 6.596, 18.27], [2.808, 6.41, 22.389], [-0.694, 2.533, 20.921], [2.822, 9.219, 22.45], [6.965, 5.345, 15.862], [3.24, 9.715, 15.34], [4.561, 5.12, 22.017], [6.316, 9.219, 22.447], [4.566, 8.903, 20.626], [2.629, 8.746, 16.973], [8.562, 4.862, 17.246], [8.059, 6.379, 20.442], [1.162, 6.297, 18.252], [2.656, 3.409, 15.174], [8.069, 10.372, 22.019], [8.069, 8.901, 20.634], [2.892, 10.344, 18.262], [-1.018, 10.2, 18.375], [6.274, 2.247, 18.831], [-0.679, 9.216, 22.455], [6.192, 10.469, 17.666], [2.582, 3.492, 17.228], [2.222, 0.917, 15.406], [6.311, 2.535, 20.917], [4.569, 10.368, 22.018], [6.366, 7.661, 18.858], [4.403, 7.736, 16.727], [4.563, 1.126, 20.436], [6.307, 6.412, 22.395], [6.316, 7.786, 20.922], [2.812, 1.16, 22.391], [1.057, 3.647, 20.638], [8.064, 1.126, 20.431], [1.052, 6.375, 20.44], [1.296, 7.255, 16.513], [2.981, 2.445, 18.851], [0.783, 4.492, 17.504], [7.94, 4.116, 14.664], [-0.69, 6.408, 22.4], [1.067, 10.369, 22.023], [3.154, 5.246, 17.937], [8.058, 3.654, 20.629], [1.011, 10.03, 16.55], [1.662, 5.461, 13.896], [-0.799, 8.683, 14.955], [5.491, 7.48, 12.187], [5.755, 9.484, 15.26], [4.023, 1.9, 16.498], [1.11, 2.004, 16.886], [7.79, 0.37, 11.639]]}, "run_times": ["melt and quench of 2 cells with the learned potential PET-MAD, 64 runs (152 atoms): 2,449 to 5,325 s each on 4 vCPUs (AMD EPYC, Intel Xeon).", "r²SCAN relaxation, 127 runs (152 atoms): 85 to 1,193 s each on 16 vCPUs (AMD EPYC, Intel Xeon).", "HSE06 single point, 4 runs (152 atoms): 328 to 542 s each on 16 vCPUs (AMD EPYC)."]}